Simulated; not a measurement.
{"formula": "Hf7ZrO16", "space_group": "I-4m2", "property": "vacancy", "of": {"defect": "Zr vacancy", "charge": 0}, "method": {"name": "r²SCAN supercell, relaxed in a fixed cell", "program": "dft", "known_error": "In 25 pure metals the vacancy's energy was 0.3 eV from the measured one on average and up to 1.1 eV off, and five vacancies other than O's in compounds with a gap were 0.2 to 1.1 eV too low; no alloy or metallic compound was checked, and of magnetic compounds only two oxides, whose O vacancies were 0.3 and 0.9 eV too high."}, "notes": ["Those differ slightly, which adds to the error of any difference between the runs, and can by itself fail a check.", "It is in a supercell of 96 atoms that repeats every 10.1 Å.", "In the compound the chemical potential of Zr is at most its element's, and wherever it is lower, the vacancy costs less by as much.", "Only the neutral defect was calculated, though in a crystal with a gap a charged one may cost less.", "The values leave out spin–orbit coupling.", "The remaining notes are on the crystal's structure and ground state.", "The gap in r²SCAN is typically 20 to 30% too narrow, by our tests."], "caution": "Some of these results are doubtful; see the notes after them.", "values": {"formation_energy_with_its_atom_put_in_its_element_eV": 14.26, "the_same_with_no_atom_moved_eV": 18.18, "element_as": "ω-Zr (space group P6/mmm, lower in r²SCAN than its usual form)", "change_of_net_moment_muB": 2.0}, "structure": {"cell": {"a": 7.16, "c": 10.412}, "sites": [["Hf", "2a", 0, 0, 0], ["Hf", "4f", 0, 0.5, 0.0005], ["Hf", "8h", 0.2501, 0.7501, 0.25], ["Zr", "2b", 0, 0, 0.5], ["O", "8i", 0.2484, 0, 0.152], ["O", "8i", 0.2504, 0, 0.9021], ["O", "8i", 0.2503, 0, 0.6521], ["O", "8i", 0.2515, 0, 0.4013]], "relaxed_in": "r²SCAN", "starting_structure": "an ordered model of a disordered alloy, made by putting other elements into a structure from the Materials Project or the Crystallography Open Database and relaxing it with the learned potential PET-OMat"}, "ground_state": {"method": "r²SCAN", "program": "dft", "energy_above_hull_meV_per_atom": 45, "magnetic_order": "none"}, "notes_on_the_results": {"notes": ["Relaxing moves the nearest atoms: 8 O by between 1.09 Å inwards and 0.48 Å outwards. The distances that shorten by 0.4 Å or more, to under 3.6 Å, are 1 O–O from 3.27 to 1.20 Å, 6 Hf–O from 4.10 to 3.59 Å, 4 O–O from 3.59 to 2.92 Å, 6 O–O from 3.58 to 3.11 Å, 2 O–O from 4.06 to 3.18 Å, 4 O–O from 4.05 to 3.40 Å and 4 more, which may include new bonds. Further out, 2 O move by 1.0 Å.", "The crystal's gap in r²SCAN is 5.10 eV, and the vacancy leaves 2.0 empty states in it, about 2.2 eV above the valence band, and 4.0 empty states in it, about 4.8 eV above the valence band. Further empty levels lie down to about 0.2 eV under the conduction band.", "Many real oxides, nitrides and halides trap a hole on one or two anions beside a cation's vacancy, and a functional without exact exchange tends to spread it. So such a vacancy's empty levels may lie much deeper in the gap, and nothing here shows that it is a shallow acceptor.", "A learned potential (PET-OMat) gave DFT its first guess. It also pushed the atoms around this vacancy to look for other minima, and the lowest that it reached in that way led DFT to the form that counts. Such a search can miss a still lower one. Six further starting structures for DFT had a new bond or two between the vacancy's anions. Those gave no clearly lower form. Also relaxed: the same site from a starting structure with bonded anions, 0.77 eV higher (its largest move is O's 2.21 Å, its shortest new contact is O–O at 1.46 Å and its highest filled level lies about 0.7 eV above the valence band); the same site from a starting structure with bonded anions, 0.81 eV higher (its largest move is O's 2.15 Å and its shortest new contact is O–O at 1.22 Å); the same site from a starting structure with bonded anions, 0.95 eV higher (its largest move is O's 1.12 Å and its shortest new contact is O–O at 1.27 Å); the same site from a starting structure with bonded anions, 1.24 eV higher; the same site from a starting structure with bonded anions, 1.47 eV higher; the same site from a starting structure with bonded anions, 1.78 eV higher; the same site from the undistorted crystal, 2.70 eV higher."]}, "run_times": {"this_property": ["The learned potential PET-OMat, relaxations of a supercell with a vacancy (95 atoms, 1 defect position): 85 s on 16 vCPUs (AMD EPYC).", "r²SCAN relaxation in a fixed cell, 12 runs (8 k-points): from 56 s (95 atoms, 9 steps) to 6.1 min (95 atoms, 28 steps) on 16 vCPUs (AMD EPYC), summing to 33 min.", "r²SCAN single point, 19 runs (95 atoms, spin-polarised): from 54 s to 5.2 min (both of those: 8 k-points) on 16 vCPUs (AMD EPYC), summing to 38 min.", "r²SCAN single point, 2 runs (24 atoms): 14 s (32 k-points) and 28 s (108 k-points) on 4 vCPUs (Intel Xeon 6975P-C).", "r²SCAN single point (95 atoms, 8 k-points, spin-polarised): 5.0 min on 16 vCPUs (AMD EPYC).", "Together these used 21 vCPU-hours.", "Its runs, timed or not, include those on the perfect crystal, but not any shared ones behind its element's energy."]}}